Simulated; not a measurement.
{"series": "AlCl2I* → AlClI* + Cl*, on the clean faces of conductors", "what_changes": "the face", "about": "These values are gathered from the members' own records, and the series may have further members that aren't given here. A pair of members is compared in the methods that have both. The methods disagree on it if two put it in opposite orders, each by more than any stated margin, and it's otherwise too close to tell if one is within that margin. Signs are counted likewise. A percentage is null where the mean size is within the margin. Agreement between methods doesn't show that they're right.", "quantities": [{"quantity": "the reaction's energy, in eV", "methods_and_checks": ["Plane-wave PAW DFT. rev-vdW-DF2 made the structures and vibrations, from starts that learned potentials proposed, and r²SCAN+rVV10, optB88-vdW and RPBE are single points on those structures. optB88-vdW is close kin to rev-vdW-DF2, so their agreement shows little, and RPBE has no dispersion, so it binds large fragments too weakly. A star marks what is adsorbed. Each fragment is alone in its cell on a clean face, where a film that grows is crowded and rough. Energies are electronic, with no zero-point energy unless they say so. Against 9 binding energies of H, O and small molecules on Ru, Rh and Ir, derived from measurements, the mean absolute error was 0.33 eV (29% of the mean size) in rev-vdW-DF2, 0.49 (43%) in r²SCAN+rVV10, 0.33 (29%) in optB88-vdW and 0.29 (25%) in RPBE. In rev-vdW-DF2, all of them were too strong. RPBE's error is mostly that of NH₃ and two alkanes, which it binds too weakly or not at all. In rev-vdW-DF2, 7 differences between them of over 0.2 eV (0.61 on average) were 25% off, and 100% had the right sign. So rev-vdW-DF2 missed our pass mark (0.2 eV and 25%, with differences under 50% off and 85% right in sign). Trends between faces are barely tested. No measured case had a halogen, a precursor or a large ligand, or was on Mo or a compound. In all 26 whole reactions that were checked against tabulated enthalpies (of metal halides, carbonyls and RuO₄), all four methods put the way from the gaseous precursor to the film too far uphill, by a mean 1.6 to 1.9 eV a molecule (47% to 57% of the mean size). Their spread doesn't show this error, and how it's shared among the steps is unknown."], "members": [{"member": "Al₃Sc(111)", "rev-vdW-DF2": 0.02, "r²SCAN+rVV10": 0.02, "optB88-vdW": 0.03, "RPBE": 0.0}, {"member": "Al₃Ta(110)", "rev-vdW-DF2": 0.44, "r²SCAN+rVV10": 0.51, "optB88-vdW": 0.46, "RPBE": 0.34}, {"member": "Al₃Ti(110)", "rev-vdW-DF2": 0.16, "r²SCAN+rVV10": 0.17, "optB88-vdW": 0.17, "RPBE": 0.07}, {"member": "CoAl(110)", "note": "AlCl2I* has a pose 0.55 eV lower in rev-vdW-DF2 that counts as broken, though its Al–I distance is only 3.54 Å, so its energy depends on where a bond is taken to end. AlClI* is 0.52 eV higher in rev-vdW-DF2 in the lowest pose found with no bond past the usual limit.", "rev-vdW-DF2": -0.82, "r²SCAN+rVV10": -1.11, "optB88-vdW": -0.65, "RPBE": -0.61}, {"member": "D0₂₃-ZrAl₃(110)", "rev-vdW-DF2": -0.06, "r²SCAN+rVV10": -0.03, "optB88-vdW": -0.05, "RPBE": -0.16}, {"member": "IrAl(110)", "rev-vdW-DF2": 0.34, "r²SCAN+rVV10": 0.38, "optB88-vdW": 0.37, "RPBE": 0.33}, {"member": "NiAl(100)", "rev-vdW-DF2": -0.05, "r²SCAN+rVV10": -0.02, "optB88-vdW": -0.03, "RPBE": -0.1}, {"member": "NiAl(110)", "note": "AlCl2I* has a pose 0.21 eV lower in rev-vdW-DF2 that counts as broken, though its Al–I distance is only 3.42 Å, so its energy depends on where a bond is taken to end.", "rev-vdW-DF2": 0.27, "r²SCAN+rVV10": 0.18, "optB88-vdW": 0.31, "RPBE": 0.29}, {"member": "Ni₂Al₃(10-11)", "rev-vdW-DF2": 0.03, "r²SCAN+rVV10": 0.13, "optB88-vdW": 0.04, "RPBE": -0.08}, {"member": "RhAl(110)", "note": "AlCl2I* has a pose 0.44 eV lower in rev-vdW-DF2 that counts as broken, though its Al–I distance is only 3.53 Å, so its energy depends on where a bond is taken to end. AlClI* has a pose 0.38 eV lower in rev-vdW-DF2 that counts as broken, though its Al–I distance is only 3.52 Å, so its energy depends on where a bond is taken to end.", "rev-vdW-DF2": 0.03, "r²SCAN+rVV10": -0.01, "optB88-vdW": 0.06, "RPBE": 0.02}, {"member": "γ-TiAl(110)", "rev-vdW-DF2": 0.12, "r²SCAN+rVV10": 0.16, "optB88-vdW": 0.12, "RPBE": 0.06}, {"member": "η₂-CuAl(001)", "rev-vdW-DF2": 0.07, "r²SCAN+rVV10": 0.14, "optB88-vdW": 0.08, "RPBE": 0.13}, {"member": "θ-CuAl₂(001)", "rev-vdW-DF2": 0.09, "r²SCAN+rVV10": 0.09, "optB88-vdW": 0.04, "RPBE": 0.03}, {"member": "θ-CuAl₂(101)", "rev-vdW-DF2": 0.01, "r²SCAN+rVV10": -0.04, "optB88-vdW": 0.03, "RPBE": -0.02}], "agreement": {"margin": 0.05, "all methods but RPBE": {"on_each_member's_sign": {"agree": 7, "disagree": 0, "too_close_to_tell": 7}, "on_each_pair's_order": {"agree": 59, "disagree": 0, "too_close_to_tell": 32}}, "all methods": {"on_each_member's_sign": {"agree": 7, "disagree": 1, "too_close_to_tell": 6}, "on_each_pair's_order": {"agree": 52, "disagree": 4, "too_close_to_tell": 35}}, "r²SCAN+rVV10 against rev-vdW-DF2": {"on_each_member's_sign": {"agree": 8, "disagree": 0, "too_close_to_tell": 6}, "on_each_pair's_order": {"agree": 63, "disagree": 0, "too_close_to_tell": 28}, "mean_difference": -0.00571, "mean_absolute_difference_as_percent_of_the_mean_size": 34.3, "mean_absolute_difference_in_changes_between_members_as_percent_of_their_mean_size": 34.5}, "optB88-vdW against rev-vdW-DF2": {"on_each_member's_sign": {"agree": 7, "disagree": 0, "too_close_to_tell": 7}, "on_each_pair's_order": {"agree": 72, "disagree": 0, "too_close_to_tell": 19}, "mean_difference": 0.0236, "mean_absolute_difference_as_percent_of_the_mean_size": 17.1, "mean_absolute_difference_in_changes_between_members_as_percent_of_their_mean_size": 14.6}, "RPBE against rev-vdW-DF2": {"on_each_member's_sign": {"agree": 8, "disagree": 0, "too_close_to_tell": 6}, "on_each_pair's_order": {"agree": 66, "disagree": 1, "too_close_to_tell": 24}, "mean_difference": -0.025, "mean_absolute_difference_as_percent_of_the_mean_size": 37.1, "mean_absolute_difference_in_changes_between_members_as_percent_of_their_mean_size": 31.3}}}, {"quantity": "the barrier, as the rise from the reactants to the highest of them, the top and the products, in eV", "methods_and_checks": ["Plane-wave PAW DFT. rev-vdW-DF2 made the structures and vibrations, from starts that learned potentials proposed, and r²SCAN+rVV10, optB88-vdW and RPBE are single points on those structures. optB88-vdW is close kin to rev-vdW-DF2, so their agreement shows little, and RPBE has no dispersion, so it binds large fragments too weakly. A star marks what is adsorbed. Each fragment is alone in its cell on a clean face, where a film that grows is crowded and rough. Energies are electronic, with no zero-point energy unless they say so. Against 15 barriers of small molecules on Ru, Rh, Ir and NiAl, derived from measurements (three are those of functionals that match molecular beams, one of them RPBE), the mean absolute error was 0.41 eV (46% of the mean size) in rev-vdW-DF2, 0.50 (55%) in r²SCAN+rVV10, 0.35 (39%) in optB88-vdW and 0.16 (18%) in RPBE. On average rev-vdW-DF2 put the 7 from the gas 0.56 eV (77%) too low, the 5 splittings on the surface 0.29 eV (31%) too low and the 3 recombinations 0.28 eV (22%) too high. In rev-vdW-DF2, 29 differences between them of over 0.2 eV (0.87 on average) were 58% off, and 86% had the right sign. So rev-vdW-DF2 missed our pass mark (0.2 eV and 25%, with differences under 50% off and 85% right in sign). RPBE met it. Trends between faces are barely tested. No measured case had a halogen, a precursor or a large ligand, or was on Mo or a silicide. In all 26 whole reactions that were checked against tabulated enthalpies (of metal halides, carbonyls and RuO₄), all four methods put the way from the gaseous precursor to the film too far uphill, by a mean 1.6 to 1.9 eV a molecule (47% to 57% of the mean size). Their spread doesn't show this error, and how it's shared among the steps is unknown."]}]}